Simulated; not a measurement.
{"property": "hyperfine couplings of a paramagnetic defect, as ESR and ENDOR would see them", "host": "cubic BN", "formula": "BN", "defect": "Zn on a site of B", "symbol": "Zn_B", "charge": 0, "spin_S": "1/2", "method": "Every coupling is calculated by DFT, and not measured, in the plane-wave PAW program VASP 6.6.1 (a patched build), with the tensors as in Szász, Hornos, Marsman and Gali (Phys. Rev. B 88, 075202). Each is under its method's name: the screened hybrid HSE06; DD-PBE0, an unscreened hybrid with a share of 1/ε∞ = 0.224 of exact exchange (with ε∞ from r²SCAN in our DFT code); the meta-GGA r²SCAN; or the GGA PBEsol. With less exact exchange a trapped carrier tends to spread further. The cell has 216 sites, on r²SCAN's lattice from our DFT code, with the Γ point alone, a cutoff of 400 eV and the PAW files B, N and Zn_GW. The starting structure and the spin came from an earlier search over sites, shapes and spins, in r²SCAN and HSE06 in our DFT code. HSE06 relaxed it at that spin, aiming at forces under 0.05 eV/Å. Each method was then made self-consistent at that one structure and spin, from HSE06's orbitals. The contact term includes VASP's perturbative term for the core's polarisation at B and N, which VASP finds with a GGA's potential in every method. It leaves out the frozen core's polarisation at Zn. The calculation is scalar-relativistic, with no spin–orbit coupling, and so has no g shift and no orbital term. It has no vibrations either. Nuclear spins, moments and abundances are from EasySpin's table, after Stone (IAEA INDC(NDS)-0658 and 0650). For Zn the quadrupole moment is from Stone's later table (INDC(NDS)-0833).", "lab_check": "For nuclei other than transition-metal guests' own, the method passed its check against 73 measured couplings of 45 centres: HSE06's median error in a coupling's size was 7%, with 65 within 30%. DD-PBE0's was 7%, r²SCAN's 10% and PBEsol's 19%. HSE06's median error in 16 measured quadrupole couplings' sizes was 8%, and 58 of 71 centres had the point group of their source's model. Signs weren't checked, and many of the measured values were read from abstracts or from others' tables. Another 8 measured centres have no finished calculation.", "known_error": "In tests in HSE06 on a few centres, the largest coupling of the atom with the most spin changed by up to 7% in a cell twice as large (5 centres, in SiC, AlN, Si₃N₄ and HfO₂), by up to 3% with a higher cutoff and finer grids (9 centres), and by under 1% when relaxed further (10). In the first two of those tests, weaker couplings changed by up to 11% and 6%. All of those were at the Γ point. For five more centres in smaller cells of InGaZnO₄, In₂O₃ and ZnO, three of them at a mean-value point, the higher cutoff and finer grids changed none by over 4%. In narrower gaps the spin reaches further, and the errors are larger: for Se⁺ in Si, in PBEsol, 512 sites on a mesh changed the nearest Si's coupling by about 20%, and a weaker one by over a factor of two. Each PAW file was tested on a few small radicals or free ions, against all-electron X2C in PySCF in the same functional, with the coupling's operator by our own code. Each isotope below has VASP's error in a for the worst test with s-like spin, and for the worst with pure p or d spin, whose a comes from polarisation alone, where there was such a test. Those errors are percentages of the all-electron HSE06 value, and a positive one lies on the side away from zero. With p or d spin, much of r²SCAN's and PBEsol's difference from HSE06 in a is this error in the core's treatment, so b and the atoms' spins compare the functionals more fairly. The field gradients weren't tested in that way. Quadrupole couplings of B, Zn, Ga, Ge and In may be somewhat off. Searching 47 defects again, with three times the random moves, found a state that was over 0.1 eV lower at 5 of their 154 stable charges (3%), all in oxides.", "definitions": "Couplings are for H = S·A·I, with the state's whole spin S, and include the sign of the isotope's magnetic moment. The isotropic part a is the contact term. The axial part b is half of the dipolar principal value of largest size, so an axial tensor has a + 2b along its axis and a − b across it. At g = 2, 28.0 MHz splits a line by 1 mT. Vzz is the electric field gradient's principal value of largest size, and η is |Vxx − Vyy|/|Vzz|. In the methods other than HSE06, b and Vzz are from the principal values whose axes lie nearest to HSE06's. An atom's spin is the net spin, in electrons, of all the space that is nearer to it than to any other atom, so a vacancy's is shared among its neighbours. The parts by angular momentum are those within its PAW sphere, which misses much of a diffuse orbital and can take in some of a neighbour's. Places are in Å from the defect's middle. They and the axes are in the Cartesian frame of the primitive cell below. A small v is a vacancy.", "notes": ["The a of Zn is rough here, as it leaves out the core's polarisation. VASP's term for that is 12% of it in r²SCAN and 24% of it in PBEsol."], "structure_in_HSE06": {"in_words": "One Zn lies on a 4-fold site of B, with 4 N at 1.80 to 1.86 Å.", "atoms_as_element_x_y_z_spin": ["Zn 0.00 0.00 0.00 0.09", "N -1.02 -1.02 1.08 0.05", "N -1.02 1.09 -1.02 0.05", "N 1.09 -1.02 -1.02 0.05", "N 1.08 1.08 1.07 0.40"]}, "spin_on_all_atoms_by_element": {"HSE06": {"B": -0.01, "N": 0.92, "Zn": 0.09}, "DD-PBE0": {"B": -0.01, "N": 0.91, "Zn": 0.09}, "r²SCAN": {"B": -0.01, "N": 0.92, "Zn": 0.09}, "PBEsol": {"B": 0.04, "N": 0.87, "Zn": 0.08}}, "isotopes": {"⁶⁷Zn": {"I": "5/2", "γ/2π_MHz/T": 2.669, "Q_barn": 0.122, "natural_abundance_percent": 4.1, "tests_on_radicals": {"with s-like spin": {"all_electron_a_in_HSE06_MHz": 577, "VASP's_error_percent": {"HSE06": -2, "r²SCAN": -1, "PBEsol": 0}}, "VASP's_error_in_b_in_HSE06_percent": 3}}, "¹⁴N": {"I": "1", "γ/2π_MHz/T": 3.078, "Q_barn": 0.02044, "natural_abundance_percent": 99.632, "tests_on_radicals": {"with s-like spin": {"all_electron_a_in_HSE06_MHz": 127, "VASP's_error_percent": {"HSE06": 2, "r²SCAN": 13, "PBEsol": 5}}, "with pure p spin": {"all_electron_a_in_HSE06_MHz": 26.2, "VASP's_error_percent": {"HSE06": 6, "r²SCAN": 67, "PBEsol": 22}}, "VASP's_error_in_b_in_HSE06_percent": 3}}, "¹¹B": {"I": "3/2", "γ/2π_MHz/T": 13.663, "Q_barn": 0.04059, "natural_abundance_percent": 80.1, "tests_on_radicals": {"with s-like spin": {"all_electron_a_in_HSE06_MHz": 375, "VASP's_error_percent": {"HSE06": 1, "r²SCAN": 2, "PBEsol": 4}}, "with pure p spin": {"all_electron_a_in_HSE06_MHz": -22.0, "VASP's_error_percent": {"HSE06": 99, "r²SCAN": -81, "PBEsol": 5}}, "VASP's_error_in_b_in_HSE06_percent": 2}}}, "about_the_shells": "No symmetry was imposed on the runs. The approximate point group has those of the crystal's operations that keep the nearby atoms within 0.07 Å (0.2 Å in a flexible network, if its bonds match), and the main spins and their couplings within 15%, in HSE06 or on a mesh if one was run. Spins and tensors are averaged over it, since the supercell and its k-point often have less symmetry than the defect. Where they split like nuclei by more than that, the group found is too low. A shell is the nuclei of one element that lie about as far from the defect's middle and whose principal values match within about 5% of the largest, by symmetry or by chance. Its values are their mean, and its place, neighbours and axis are those of one of them. Only the defect's own atoms, those with the most spin and the most strongly coupled are given, and none that lies nearly as close to the defect's image in the next cell. The values are for one frozen structure, whose spin can be gathered on fewer atoms than ESR finds. A real centre that hops or tunnels between like distortions shows their average, and one on another of the host's sites may differ.", "approximate_point_group": "C3v", "shells": [{"nucleus": "⁶⁷Zn", "count": 1, "role": "the defect's own", "place_Å": "0.00 0.00 0.00", "from_the_nearest_atom_with_the_most_spin_Å": 1.86, "neighbours": "4 N at 1.80 to 1.86 Å", "spin_on_each_atom": {"HSE06": 0.092, "DD-PBE0": 0.093, "r²SCAN": 0.089, "PBEsol": 0.083}, "spin_in_its_sphere_in_HSE06": {"s": -0.01, "p": 0.05, "d": 0.074}, "isotropic_a_MHz": {"HSE06": -49.4, "DD-PBE0": -47.0, "r²SCAN": -30.2, "PBEsol": -13.4}, "axial_b_MHz": {"HSE06": 18.0, "DD-PBE0": 17.9, "r²SCAN": 15.6, "PBEsol": 13.9}, "principal_values_in_HSE06_MHz": [-67.4, -67.4, -13.4], "axis_of_b_in_HSE06": "0.58 0.58 0.58", "quadrupole_coupling_eQVzz/h_MHz": {"HSE06": 46.9, "DD-PBE0": 46.6, "r²SCAN": 40.4, "PBEsol": 36.2}, "η_in_HSE06": 0.0}, {"nucleus": "¹⁴N", "count": 1, "role": "the one with the most spin in HSE06", "place_Å": "1.08 1.08 1.07", "neighbours": "3 B at 1.53 Å and 1 Zn at 1.86 Å", "spin_on_each_atom": {"HSE06": 0.397, "DD-PBE0": 0.387, "r²SCAN": 0.306, "PBEsol": 0.248}, "spin_in_its_sphere_in_HSE06": {"s": 0.012, "p": 0.301}, "isotropic_a_MHz": {"HSE06": 17.6, "DD-PBE0": 16.5, "r²SCAN": 20.9, "PBEsol": 7.43}, "core's_part_of_a_in_HSE06_MHz": -23.2, "axial_b_MHz": {"HSE06": 23.0, "DD-PBE0": 22.5, "r²SCAN": 17.9, "PBEsol": 14.2}, "principal_values_in_HSE06_MHz": [63.6, -5.39, -5.39], "axis_of_b_in_HSE06": "0.58 0.58 0.58", "quadrupole_coupling_eQVzz/h_MHz": {"HSE06": 2.07, "DD-PBE0": 1.98, "r²SCAN": 1.04, "PBEsol": 0.62}, "η_in_HSE06": 0.0}, {"nucleus": "¹¹B", "count": 3, "place_Å": "1.86 1.86 0.01", "from_the_nearest_atom_with_the_most_spin_Å": 1.53, "neighbours": "4 N at 1.53 to 1.57 Å", "spin_on_each_atom": {"HSE06": -0.005, "DD-PBE0": -0.005, "r²SCAN": -0.005, "PBEsol": 0.001}, "spin_in_its_sphere_in_HSE06": {"s": -0.003, "p": -0.008}, "isotropic_a_MHz": {"HSE06": -15.9, "DD-PBE0": -15.3, "r²SCAN": -15.1, "PBEsol": -8.0}, "core's_part_of_a_in_HSE06_MHz": 1.18, "axial_b_MHz": {"HSE06": 1.56, "DD-PBE0": 1.52, "r²SCAN": 1.11, "PBEsol": 0.92}, "principal_values_in_HSE06_MHz": [-18.4, -16.5, -12.8], "axis_of_b_in_HSE06": "-0.57 -0.57 0.60", "quadrupole_coupling_eQVzz/h_MHz": {"HSE06": 0.33, "DD-PBE0": 0.33, "r²SCAN": 0.3, "PBEsol": 0.26}, "η_in_HSE06": 0.44}, {"nucleus": "¹⁴N", "count": 3, "place_Å": "0.93 2.75 2.75", "from_the_nearest_atom_with_the_most_spin_Å": 2.38, "neighbours": "4 B at 1.56 to 1.57 Å", "spin_on_each_atom": {"HSE06": 0.053, "DD-PBE0": 0.053, "r²SCAN": 0.049, "PBEsol": 0.043}, "spin_in_its_sphere_in_HSE06": {"s": 0.003, "p": 0.043}, "isotropic_a_MHz": {"HSE06": 5.34, "DD-PBE0": 5.16, "r²SCAN": 5.69, "PBEsol": 3.19}, "core's_part_of_a_in_HSE06_MHz": -3.32, "axial_b_MHz": {"HSE06": 3.45, "DD-PBE0": 3.42, "r²SCAN": 3.14, "PBEsol": 2.74}, "principal_values_in_HSE06_MHz": [12.2, 1.92, 1.86], "axis_of_b_in_HSE06": "0.35 0.66 0.66", "quadrupole_coupling_eQVzz/h_MHz": {"HSE06": 0.38, "DD-PBE0": 0.38, "r²SCAN": 0.31, "PBEsol": 0.27}, "η_in_HSE06": 0.15}, {"nucleus": "¹⁴N", "count": 3, "place_Å": "1.09 -1.02 -1.02", "from_the_nearest_atom_with_the_most_spin_Å": 2.96, "neighbours": "3 B at 1.50 to 1.53 Å and 1 Zn at 1.81 Å", "spin_on_each_atom": {"HSE06": 0.048, "DD-PBE0": 0.048, "r²SCAN": 0.045, "PBEsol": 0.042}, "spin_in_its_sphere_in_HSE06": {"s": 0.001, "p": 0.038}, "isotropic_a_MHz": {"HSE06": 1.37, "DD-PBE0": 1.25, "r²SCAN": 2.23, "PBEsol": 0.61}, "core's_part_of_a_in_HSE06_MHz": -2.93, "axial_b_MHz": {"HSE06": 3.07, "DD-PBE0": 3.07, "r²SCAN": 2.9, "PBEsol": 2.56}, "principal_values_in_HSE06_MHz": [7.51, -1.74, -1.67], "axis_of_b_in_HSE06": "-0.03 0.71 0.71", "quadrupole_coupling_eQVzz/h_MHz": {"HSE06": -1.76, "DD-PBE0": -1.76, "r²SCAN": -1.84, "PBEsol": -1.69}, "η_in_HSE06": 0.26}, {"nucleus": "¹¹B", "count": 3, "place_Å": "1.83 1.83 3.64", "from_the_nearest_atom_with_the_most_spin_Å": 2.78, "neighbours": "4 N at 1.56 to 1.57 Å", "spin_on_each_atom": {"HSE06": -0.003, "DD-PBE0": -0.003, "r²SCAN": -0.003, "PBEsol": -0.001}, "spin_in_its_sphere_in_HSE06": {"s": -0.001, "p": -0.002}, "isotropic_a_MHz": {"HSE06": -3.53, "DD-PBE0": -3.45, "r²SCAN": -4.2, "PBEsol": -2.43}, "core's_part_of_a_in_HSE06_MHz": 0.37, "axial_b_MHz": {"HSE06": 0.54, "DD-PBE0": 0.52, "r²SCAN": 0.44, "PBEsol": 0.38}, "principal_values_in_HSE06_MHz": [-4.35, -3.78, -2.46], "axis_of_b_in_HSE06": "0.24 0.24 0.94", "quadrupole_coupling_eQVzz/h_MHz": {"HSE06": -0.12, "DD-PBE0": -0.12, "r²SCAN": -0.1, "PBEsol": -0.08}}, {"nucleus": "¹⁴N", "count": 3, "place_Å": "-2.72 0.93 -2.72", "from_the_nearest_atom_with_the_most_spin_Å": 5.36, "neighbours": "4 B at 1.55 to 1.57 Å", "spin_on_each_atom": {"HSE06": 0.012, "DD-PBE0": 0.012, "r²SCAN": 0.015, "PBEsol": 0.014}, "spin_in_its_sphere_in_HSE06": {"s": 0.001, "p": 0.01}, "isotropic_a_MHz": {"HSE06": 1.29, "DD-PBE0": 1.27, "r²SCAN": 1.71, "PBEsol": 1.03}, "core's_part_of_a_in_HSE06_MHz": -0.76, "axial_b_MHz": {"HSE06": 0.81, "DD-PBE0": 0.82, "r²SCAN": 0.96, "PBEsol": 0.93}, "principal_values_in_HSE06_MHz": [2.91, 0.49, 0.46], "axis_of_b_in_HSE06": "0.71 -0.07 0.71", "quadrupole_coupling_eQVzz/h_MHz": {"HSE06": -0.28, "DD-PBE0": -0.27, "r²SCAN": -0.27, "PBEsol": -0.27}, "η_in_HSE06": 0.06}, {"nucleus": "¹¹B", "count": 6, "place_Å": "1.86 -1.82 -0.01", "from_the_nearest_atom_with_the_most_spin_Å": 3.19, "neighbours": "4 N at 1.50 to 1.58 Å", "spin_on_each_atom": {"HSE06": -0.001, "DD-PBE0": -0.001, "r²SCAN": -0.001, "PBEsol": 0.0}, "spin_in_its_sphere_in_HSE06": {"p": -0.001}, "isotropic_a_MHz": {"HSE06": -2.18, "DD-PBE0": -2.13, "r²SCAN": -2.51, "PBEsol": -1.53}, "core's_part_of_a_in_HSE06_MHz": 0.15, "axial_b_MHz": {"HSE06": 0.41, "DD-PBE0": 0.4, "r²SCAN": 0.34, "PBEsol": 0.29}, "principal_values_in_HSE06_MHz": [-2.87, -2.3, -1.36], "axis_of_b_in_HSE06": "-0.53 0.85 0.00", "quadrupole_coupling_eQVzz/h_MHz": {"HSE06": -0.46, "DD-PBE0": -0.46, "r²SCAN": -0.48, "PBEsol": -0.46}, "η_in_HSE06": 0.98}], "agreement_between_methods": {"about": "Each is against HSE06. The overlap is 1 − Σ|s − s′|/Σ(|s| + |s′|) over all atoms, and is 1 where their spins are the same. The counts and the mean are over the shells above that have a principal value of 5 MHz or more in HSE06, and the mean is of the changes' sizes, in the principal value whose axis lies nearest to that of HSE06's largest. DD-PBE0 has nearly HSE06's share of exact exchange in this host, so their agreement is little test.", "DD-PBE0": {"overlap_of_the_atoms'_spins": 0.99, "shells_with_the_same_sign_of_a": "5 of 5", "same_strongest_shell": true, "mean_change_in_the_largest_principal_value_percent": 3}, "r²SCAN": {"overlap_of_the_atoms'_spins": 0.89, "shells_with_the_same_sign_of_a": "5 of 5", "same_strongest_shell": false, "mean_change_in_the_largest_principal_value_percent": 12}, "PBEsol": {"overlap_of_the_atoms'_spins": 0.8, "shells_with_the_same_sign_of_a": "5 of 5", "same_strongest_shell": false, "mean_change_in_the_largest_principal_value_percent": 40}}, "host_crystal": {"space_group": "F-43m", "primitive_cell_Å": ["1.8049 -1.8049 0.0000", "-1.8049 0.0000 -1.8049", "1.8049 1.8049 0.0000"], "supercell_matrix": [[-3, 0, 3], [-3, 0, -3], [-3, -6, -3]], "nearest_image_Å": 10.8}, "run_times": ["a rough start in PBEsol or PBEsol+U, an HSE06 relaxation, and the couplings in HSE06 and then in the three other methods, in VASP (216 atoms): 3,397 s on 16 vCPUs (AMD EPYC)."]}